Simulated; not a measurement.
{"property": "migration barrier of a dopant or an impurity", "host": "BN", "host_structure": "hexagonal", "guest": "Mg", "defect": "interstitial Mg", "charge": 2, "unpaired_electrons": 0, "choice_of_charge": "Only this charge was tried. It needn't be the stable one at a given Fermi level.", "definition": "The highest point of the lowest path that was found on which the guest can travel without end in at least one direction, counted from the defect's lowest form (a form is a relaxed local minimum), at a fixed charge and spin. As for diffusion in equilibrium, the path needn't pass through that form, though a guest that starts there has to get out of it first. The guest may take a host atom's site while that atom stays beside it (within 3.3 Å for the lowest form, unless the path has a lower one, and about 4.7 Å on the way, or 0.3 Å more in the larger cell). It leaves out the energy to form the defect, and any trapping at others.", "method": "Plane-wave PAW DFT in our DFT code, on the host's measured lattice (Wyckoff, Crystal Structures, volume 1, 1963), with the supercell fixed and all atoms free, but for one far atom in each layer, whose two coordinates along the layer were fixed to keep the layers in register. Forms were relaxed from many starts and joined by climbing-image elastic bands, in r²SCAN at 420 eV, in 128 sites with one mean-value k-point. The search then went on from its low forms and hops in 432 sites with the Γ point. In all it took 51 relaxations and 30 bands in r²SCAN. r²SCAN's barrier is from single points on the deciding structures, at 520 eV with one mean-value k-point. HSE06's adds to each of those the change from r²SCAN to HSE06 in the 128-site cell, where both relaxed the forms and the bands. HSE06 had no search of its own. The barrier has no spin polarisation. Single points at 420 eV, with the searches' k-points, then tested the lowest form and the highest saddle against r²SCAN's triplet and, if that lay under 2.5 eV above, against a start with opposite spins. Warnings about magnetism can come from those. A charged cell has a uniform background, and no correction, which would nearly cancel in a barrier. There is no zero-point, thermal, spin–orbit or added dispersion term.", "known_errors": "Against measured barriers of interstitials, r²SCAN missed 13 in covalent semiconductors, mostly silicon, by 0.11 eV on average (at worst 0.75 too low); 5 of H, Li and He in TiO₂, SnO₂ and In₂O₃ by 0.42 eV on average (at worst 1.15 too low); and 10 loosely measured ones, most in nitrides, by 0.43 eV on average (at worst 1.15 too low). HSE06 did about as well. None was of a halogen or in HfO₂, ZrO₂ or Al₂O₃, and a measured barrier can include trapping or be along a harder direction. The search can miss a lower form or path. A second one, with other random starts and twice the effort, moved 3 of 97 barriers by over 0.1 eV. VASP, on the same structures, came within 0.02 eV of 18 r²SCAN barriers of closed-shell defects in hosts with a gap, on average, and 0.11 at worst.", "migration_barrier_eV": {"r2SCAN": 0.84, "HSE06": 0.84}, "r2SCAN_barrier_is_for_travel": "within the (0 0 1) plane", "directions": {"about": "These are r²SCAN's as relaxed, and those by extent count from form A. Directions and planes are in the conventional cell, and stand for their equivalents, which together may span more dimensions than one path does. All but the lowest had a lighter search, and so are upper bounds.", "r2SCAN_barriers_by_extent_of_travel_eV": {"within the (0 0 1) plane": 0.84}}, "path": {"about": "Structures and energies here are r²SCAN's as relaxed, before the final single points, and energies count from form A. A letter stands for all of a form's copies by symmetry, and a hop may be taken either way. Up to five of the lowest forms are listed, with those on the path. Other atoms than those named may lie well off their sites.", "forms": {"A": {"r2SCAN_energy_eV": 0.0, "is": "Mg between the sites. Nearest to the guest are 6 N at 2.26 Å and at least 6 B at 2.40 Å."}, "B": {"r2SCAN_energy_eV": 0.82, "is": "Mg between the sites. Nearest to the guest are 4 N at 2.08 to 2.16 Å and 1 B at 2.20 Å."}}, "hops": [{"hop": 1, "between": ["A", "A"], "largest_moves": "Mg by 2.5 Å", "r2SCAN_energies_along_it_eV": [0.0, 0.15, 0.66, 0.84, 0.66, 0.15, 0.0], "is_the_highest": true}], "a_sequence_of_hops_that_repeats": [1], "at_the_highest_saddle": "Nearest to the guest are 4 N at 2.03 to 2.33 Å, 1 B at 2.11 Å and 1 B at 2.47 Å."}, "r2SCAN_as_relaxed_by_sites_in_the_supercell_eV": {"128": 0.82, "432": 0.84, "128, for the larger cell's form and saddle": 0.82}, "structures": {"about": "The cells are the host's measured ones. The atoms are those within 4.5 Å of the guest, in Å from it, as r²SCAN relaxed them. The saddle needn't lie beside the lowest form.", "space_group": "P6_3/mmc (194)", "conventional_cell_ang": [[2.504, 0.0, 0.0], [-1.252, 2.169, 0.0], [0.0, 0.0, 6.661]], "supercell_ang": [[15.024, 0.0, 0.0], [-7.512, 13.011, 0.0], [0.0, 0.0, 19.983]], "lowest_form": ["Mg 0.00 0.00 0.00", "N 1.24 0.72 -1.74", "N 1.24 -0.72 1.74", "N 0.00 1.44 1.74", "N -1.25 0.72 -1.74", "N 0.00 -1.44 -1.74", "N -1.25 -0.72 1.74", "B 1.28 0.74 1.88", "B 0.00 1.48 -1.88", "B 1.28 -0.74 -1.88", "B 0.00 -1.49 1.88", "B -1.29 0.74 1.88", "B -1.29 -0.74 -1.88", "B 2.53 1.46 -1.73", "B 2.52 -1.46 1.72", "B 0.00 2.92 1.72", "B -2.53 1.46 -1.72", "B 0.00 -2.92 -1.72", "B -2.53 -1.46 1.72", "N 2.51 1.45 1.81", "N 0.00 2.90 -1.81", "N 2.51 -1.45 -1.81", "N 0.00 -2.90 1.81", "N -2.51 1.45 1.81", "N -2.51 -1.45 -1.81", "N 3.75 -0.72 1.71", "N 1.25 3.61 1.70", "N 2.50 2.89 -1.71", "N 3.75 0.72 -1.71", "N 2.50 -2.89 1.71", "N -1.25 3.61 1.71", "N -2.51 2.89 -1.71", "N 1.25 -3.62 -1.71", "N -3.76 0.72 -1.70", "N -3.76 -0.72 1.70", "N -1.25 -3.62 -1.71", "N -2.51 -2.89 1.70", "B 2.51 2.90 1.75", "B 3.77 0.72 1.75", "B 1.26 3.63 -1.75", "B 3.77 -0.72 -1.75", "B -1.26 3.63 -1.75", "B 2.51 -2.91 -1.75", "B 1.26 -3.63 1.75", "B -2.51 2.90 1.75", "B -1.26 -3.63 1.74", "B -3.77 -0.72 -1.75", "B -3.77 0.72 1.75", "B -2.51 -2.91 -1.75"], "highest_saddle": ["Mg 0.00 0.00 0.00", "N -0.15 0.09 2.03", "B -0.15 0.09 -2.10", "N 1.10 -0.63 -1.79", "N -1.38 -0.63 -1.76", "N -0.14 1.51 -1.76", "B 1.14 -0.66 2.09", "B -1.44 -0.65 2.06", "B -0.15 1.58 2.06", "B 1.11 -2.11 -1.74", "B 2.39 0.09 -1.74", "N 1.10 -2.08 1.95", "N 2.35 0.09 1.95", "B -1.40 -2.11 -1.71", "B 1.13 2.27 -1.71", "B -2.67 0.09 -1.69", "B -1.42 2.27 -1.69", "N -1.41 -2.08 1.94", "N 1.10 2.26 1.94", "N -0.14 -2.81 -1.68", "N 2.36 1.53 -1.68", "N -2.66 0.09 1.96", "N -1.40 2.26 1.96", "B -0.15 -2.82 1.94", "B 2.36 1.54 1.94", "N -2.65 1.53 -1.65", "B -2.67 1.54 1.95", "N 2.36 -2.81 -1.64", "N 3.61 -0.64 -1.64", "B 2.37 -2.81 1.88", "B 3.62 -0.64 1.88", "N -2.65 -2.81 -1.61", "N 1.11 3.69 -1.61", "N -3.90 -0.64 -1.60", "N -1.40 3.69 -1.60", "B -2.67 -2.81 1.88", "B 1.10 3.72 1.88", "B -3.92 -0.64 1.89", "B -1.41 3.72 1.89", "B 3.62 -2.09 -1.62"]}, "warnings_in_any_run_including_those_set_aside": {"cutoff_below_recommended": "The cutoff of 420 eV is below the recommended 500 eV.", "neb_end_point": "The last end point has a residual force of 0.0606 eV/Å, so the barrier from this end point is underestimated.", "lost_moment": "An atom or the cell lost its initial magnetic moment."}, "run_times": ["a first look at one charge, with several r²SCAN relaxations side by side, in our DFT code (129 atoms): 101 s on 16 vCPUs (AMD EPYC).", "a stretch of the search, which is many r²SCAN relaxations and elastic bands, in our DFT code, 2 runs (129 to 433 atoms): 3,111 to 3,575 s each on 16 vCPUs (AMD EPYC).", "r²SCAN single point, in our DFT code, 2 runs (129 atoms): 18 s each on 16 vCPUs (AMD EPYC).", "r²SCAN single point, at the higher cutoff and on the finer mesh, in our DFT code, 3 runs (433 atoms): 87 to 107 s each on 16 vCPUs (AMD EPYC).", "relaxations in r²SCAN and then in HSE06, in our DFT code (129 atoms): 85 s on 16 vCPUs (AMD EPYC).", "elastic bands in r²SCAN and then in HSE06, with their ends' relaxations, in our DFT code, 2 runs (129 atoms): 281 to 332 s each on 16 vCPUs (AMD EPYC).", "HSE06 single point, in our DFT code (129 atoms): 46 s on 16 vCPUs (AMD EPYC).", "r²SCAN single points that test a closed shell against spin-polarised states, in our DFT code, 3 runs (129 to 433 atoms): 49 to 323 s each on 16 vCPUs (AMD EPYC)."]}